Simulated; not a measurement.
{"formula": "Sc3InO", "space_group": "Pm-3m", "property": "surface energy and work function", "of": {"face": "(1 0 0)", "terminations": ["Sc2O, with ScIn at 2.22 Å beneath it as cut", "ScIn, with Sc2O at 2.22 Å beneath it as cut"]}, "method": {"name": "r²SCAN on a slab", "program": "dft", "known_error": "In our r²SCAN tests, work functions were 0.2 eV too low on average and up to 0.7 (37 faces of 16 crystals), and five elements' mean surface energies within 21% of measurement; compounds' are untested."}, "notes": ["The surface stress is rough: in our test on one face of a metal, it went from 0.8 to 1.9 N/m with the mesh and the thickness.", "The cut breaks 20.3 Sc–In (3.14 Å), 20.3 Sc–Sc (3.14 Å) and 5.1 Sc–O (2.22 Å) bonds per nm², for the two new faces together.", "The slab's two sides differ, so its energy and stress are their means, and any pair of numbers is in the order of the terminations.", "The slab is bare and stoichiometric. A learned potential (PET-OMat) chose its cut and starting positions, from which r²SCAN relaxed it, with its middle held. A reconstruction may have been missed, and no other thickness was tried."], "values": {"mean_surface_energy_J_per_m2": 1.24, "work_function_eV": [3.11, 3.43], "mean_tensile_surface_stress_averaged_over_directions_N_per_m": 2.2, "outer_atoms_move_out_from_slab_middle_A": [{"Sc": 0.01, "O": 0.05}, {"Sc": 0.03, "In": -0.07}]}, "structure": {"cell": {"a": 4.434}, "sites": [["Sc", "3c", 0, 0.5, 0.5], ["In", "1a", 0, 0, 0], ["O", "1b", 0.5, 0.5, 0.5]], "relaxed_in": "r²SCAN", "starting_structure": "a calculated one, made by putting other elements into a structure from the Materials Project or the Crystallography Open Database and relaxing it with the learned potential PET-OMat", "slab": {"atoms": 20, "thickness_A": 17.7, "surface_cell": {"a": 4.43, "b": 4.43, "gamma": 90.0}}}, "ground_state": {"method": "r²SCAN", "program": "dft", "energy_above_hull_meV_per_atom": 0, "magnetic_order": "none"}, "run_times": {"this_property": ["The learned potential PET-OMat, first guess at the structure, which DFT may not use (5 atoms): 10 s on 4 vCPUs (AMD EPYC).", "The learned potential PET-OMat, screening and relaxations of candidate slabs, 3 runs (at most 112 atoms): from 31 s (1 face) to 74 s (7 faces) on 16 vCPUs, summing to 2.3 min.", "r²SCAN relaxation in a fixed cell, 5 runs (cell with vacuum): from 25 s (20 atoms, 81 k-points, 4 steps) to 2.8 min (60 atoms, 24 k-points, 6 steps) on 16 vCPUs (Intel Xeon), summing to 7.0 min.", "r²SCAN single point, 7 runs: from 24 s (20 atoms, 169 k-points, cell with vacuum) to 1.7 min (60 atoms, 45 k-points, cell with vacuum) on 16 vCPUs, summing to 7.5 min.", "r²SCAN single point, 3 runs (5 atoms): from 18 s (2,535 k-points) to 46 s (2,457 k-points) on 4 vCPUs (Intel Xeon), summing to 82 s.", "Together these used 4.6 vCPU-hours.", "These runs were for 5 cuts of its faces together."]}}